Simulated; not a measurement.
{"formula": "Ba2PdH2S10O34", "space_group": "P-1", "property": "Bader charges", "method": {"name": "r²SCAN, with Bader's analysis of the density", "program": "our DFT code", "known_error": "In our tests on over 100 crystals, our DFT code's and VASP's mean charges of an element differed by 0.01 e in the median, and by about 0.3 e at most, in perchlorates, where our DFT code's match a calculation with all the electrons."}, "notes": ["Sites are numbered by element in the order of the structure's list, and are given only where an element's atoms differ by 0.05 e or more.", "A Bader charge is not an oxidation state: in a salt it's usually smaller, and in an alloy it also counts how the atoms share the space.", "Our own script averages the atoms' charges, and gives any maximum of the density on a bond between two like atoms of a non-metal or metalloid to those atoms.", "The remaining notes are on the crystal's structure and ground state.", "In our tests on compounds of Rh, Ir, Pd, Pt or Au with oxygen or a halogen, the gap in r²SCAN was typically 30 to 50% narrower than HSE06's, which may itself be too wide."], "structure": {"cell": {"a": 8.954, "b": 9.35, "c": 9.476, "alpha": 119.78, "beta": 97.33, "gamma": 92.14}, "sites": [["Ba", "2i", 0.2616, 0.2847, 0.587], ["Pd", "1a", 0, 0, 0], ["H", "2i", 0.4221, 0.0933, 0.9388], ["S", "2i", 0.0737, 0.8285, 0.2077], ["S", "2i", 0.1341, 0.7428, 0.708], ["S", "2i", 0.3012, 0.5944, 0.0974], ["S", "2i", 0.3536, 0.3802, 0.2299], ["S", "2i", 0.387, 0.9244, 0.6774], ["O", "2i", 0.0013, 0.2366, 0.7082], ["O", "2i", 0.019, 0.7792, 0.6149], ["O", "2i", 0.0355, 0.1519, 0.9103], ["O", "2i", 0.128, 0.5775, 0.6798], ["O", "2i", 0.1511, 0.6659, 0.0675], ["O", "2i", 0.1685, 0.8729, 0.8859], ["O", "2i", 0.1945, 0.9603, 0.3006], ["O", "2i", 0.2433, 0.5088, 0.1905], ["O", "2i", 0.265, 0.3552, 0.3334], ["O", "2i", 0.2817, 0.0294, 0.6629], ["O", "2i", 0.295, 0.7566, 0.6442], ["O", "2i", 0.3209, 0.4723, 0.9355], ["O", "2i", 0.3488, 0.2386, 0.068], ["O", "2i", 0.4204, 0.7231, 0.2022], ["O", "2i", 0.4709, 1, 0.8539], ["O", "2i", 0.4942, 0.8623, 0.5688], ["O", "2i", 0.4987, 0.4777, 0.3083]], "relaxed_in": "r²SCAN", "starting_structure": "a calculated one from the Materials Project"}, "values": {"mean_charges_e": {"Ba": 1.8, "Pd": 1.07, "H": 0.7, "S": 3.97, "O": -1.35}, "charges_of_unlike_sites_e": {"S1": 3.94, "S2": 3.97, "S3": 3.97, "S4": 3.93, "S5": 4.02, "O1": -1.37, "O2": -1.39, "O3": -1.27, "O4": -1.38, "O5": -1.27, "O6": -1.28, "O7": -1.38, "O8": -1.25, "O9": -1.39, "O10": -1.39, "O11": -1.28, "O12": -1.38, "O13": -1.39, "O14": -1.36, "O15": -1.33, "O16": -1.38, "O17": -1.4}, "mean_basin_volumes_Å3": {"Ba": 24.0, "Pd": 18.5, "H": 1.2, "S": 3.9, "O": 16.4}}, "ground_state": {"method": "r²SCAN", "program": "our DFT code", "energy_above_hull_meV_per_atom": 0, "magnetic_order": "none"}, "run_times": {"this_property": ["Our DFT code, r²SCAN single point with Bader charges (49 atoms, 64 k-points): 48 s on 16 vCPUs (AMD EPYC)."]}}